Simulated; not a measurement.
{"formula": "Np2Cl8F", "space_group": "P-1", "property": "Mössbauer parameters", "of": {"nucleus": "237Np"}, "method": {"name": "r²SCAN+rVV10", "program": "dft", "known_error": "In our tests its isomer shifts missed 6 measured ones by 6 mm/s on average, of a range of 92."}, "notes": ["The parameters are for atoms at rest. They are calculated with harder PAW data than usual. Velocities are for the γ ray of 59.54 keV. The coupling is eQVzz, for the ground level's tabulated quadrupole moment Q of +3886 mb (Stone, IAEA, INDC(NDS)-0833, 2021).", "The isomer shift is against NpAl₂, from the density at the nucleus by a straight line that is fitted to the measured shifts of 6 sites. So few sites, of which only one is in a metal, make the known error itself unsure. The one of Np(VI) was missed by 16 mm/s when it was left out of the fit. We haven't compared this nucleus's calculated couplings with measured ones.", "Spin–orbit coupling is left out, which can move the gradients at and beside Np. In our tests it moved some heavy elements' by next to nothing, and Bi's in Bi₂Se₃ by over half.", "The gradients are those of the magnetic state, whose order, uneven filling of the orbitals or slight distortion can give a site a gradient or an asymmetry that the structure's symmetry forbids.", "The remaining notes are on the crystal's structure and ground state.", "A partly filled 5f shell has several states in r²SCAN, and a calculation can end in one that is up to 0.1 eV per atom above the lowest, with another gap and another ranking of the magnetic orders. An order of the 5f electrons can distort a crystal far more here than it really does: in our tests it strained a cubic one by 3.5%.", "The ground state's moments on neptunium are the spins alone, without the orbital moments that spin–orbit coupling brings. The real moments on neptunium, and their order, may be quite different, or they may vanish.", "r²SCAN puts the filled 5f levels of neptunium too high and the empty ones too low, so the real gap may be much wider than r²SCAN's, as it was by 1.5 to 2 eV in our tests of three dioxides.", "r²SCAN+rVV10 can choose the wrong magnetic order, or give one to a crystal that really has none."], "caution": "The crystal's structure or ground state is in some doubt; see the notes after the results.", "values": {"sites": {"Np": {"isomer_shift_mm_per_s": -13, "quadrupole_coupling_mm_per_s": null}}}, "structure": {"cell": {"a": 6.961, "b": 7.008, "c": 7.331, "alpha": 70.67, "beta": 87.89, "gamma": 68.7}, "sites": [["Np", "2i", 0.0102, 0.1829, 0.2009], ["Cl", "2i", 0.0821, 0.1576, 0.5707], ["Cl", "2i", 0.1111, 0.524, 0.1733], ["Cl", "2i", 0.3568, 0.6149, 0.7702], ["Cl", "2i", 0.3849, 0.9672, 0.223], ["F", "1a", 0, 0, 0]], "relaxed_in": "r²SCAN+rVV10", "starting_structure": "a calculated one from the Alexandria database"}, "ground_state": {"method": "r²SCAN+rVV10", "program": "dft", "energy_above_hull_meV_per_atom": 61, "magnetic_order": "ferromagnetic", "kind_of_order_is_decided_in_this_method": false}, "notes_on_the_results": {"notes": ["At Np the calculation gives a quadrupole coupling eQVzz of ±30.55 mm/s, from Vzz = ±15.6 and η = 0.99, with Vzz in 10²¹ V/m².", "No quadrupole coupling is given as a value, since the f shell may be partly filled, and this calculation can't be relied on for which of its orbitals are filled.", "No hyperfine field is given, since at Np it usually comes mostly from the 5f electrons' orbital moment, which needs spin–orbit coupling.", "The remaining notes are on the crystal's structure and ground state.", "The crystal's relaxation began in space group C2/m with 11 atoms in the primitive cell, and didn't keep that symmetry.", "The magnetic order is undecided, since the lowest states are too close to rank with confidence."]}, "run_times": {"this_property": ["r²SCAN+rVV10 single point with electric field gradients (22 atoms, 320 k-points, spin-polarised, 800 eV cutoff): 53 min on 32 vCPUs (Intel Xeon).", "r²SCAN+rVV10 single point with electric field gradients (22 atoms, 160 k-points, spin-polarised, 800 eV cutoff): 43 min on 16 vCPUs (AMD EPYC).", "Together these used 40 vCPU-hours."]}}